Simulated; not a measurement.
{"formula": "K3LiNp2S6", "space_group": "C2/m", "property": "altermagnetism and spin splitting", "method": {"name": "r²SCAN+rVV10", "program": "dft", "known_error": "Its classing of a given order agreed with a second analysis for all 137 antiferromagnets in our tests, so it is as sure as the calculated order and structure."}, "notes": ["These values belong to the calculated collinear order, which may well not be the real one, and another order would have others.", "The values leave out spin–orbit coupling.", "The remaining notes are on the crystal's structure and ground state.", "A partly filled 5f shell has several states in r²SCAN, and a calculation can end in one that is up to 0.1 eV per atom above the lowest, with another gap and another ranking of the magnetic orders.", "The moments on neptunium are the spins alone, without the orbital moment, which opposes the spin and is usually as large or larger. The real moments on neptunium, and their order, may be quite different, or they may vanish.", "r²SCAN puts the filled 5f levels of neptunium too high and the empty ones too low, so the real gap may be much wider than r²SCAN's.", "With spin–orbit coupling a gap in r²SCAN+rVV10 is usually too narrow, so it needn't be nearer the real one than the gap without.", "r²SCAN+rVV10 can choose the wrong magnetic order, or give one to a crystal that really has none."], "values": {"is_altermagnet": false, "largest_spin_moment_within_a_sphere_μB": 2.93}, "structure": {"cell": {"a": 6.981, "b": 12.101, "c": 7.578, "beta": 107.7}, "sites": [["K", "2a", 0, 0, 0], ["K", "4g", 0, 0.341, 0], ["Li", "2d", 0, 0.5, 0.5], ["Np", "4h", 0, 0.1672, 0.5], ["S", "4i", 0.2211, 0, 0.6996], ["S", "8j", 0.2418, 0.3259, 0.704]], "relaxed_in": "r²SCAN+rVV10", "starting_structure": "a calculated one from the Alexandria database"}, "ground_state": {"method": "r²SCAN+rVV10", "program": "dft", "energy_above_hull_meV_per_atom": 1, "magnetic_order": "antiferromagnetic"}, "notes_on_the_results": {"notes": ["In the calculated order, spins are opposed in half of the Np–Np pairs at 4.02 Å and in none at 4.05 Å. The real crystal's pattern can be another.", "It isn't an altermagnet, since a translation takes one spin's atoms to the other's, which makes the two spins' bands the same at every k-point. None of the orders that were searched is one."]}}